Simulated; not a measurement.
{"kind": "the pinning of a ferroelectric domain wall by a point defect", "material": "ZrO₂", "phase": "the polar orthorhombic phase (Pca2₁), with its long axis a, its polar and spacer layers of oxygen stacked along b, and its polar axis c. Its non-polar parent is taken as the cubic fluorite", "condition": "on its own relaxed lattice", "wall": "180° wall on (010), with the tetragonal pattern reversed and the polar layers in register, which is locally Pbca", "domains": "B is A under the operation (a,b,−c) about a cation's site of the cubic fluorite. The tetragonal pattern is the oxygen columns' alternating shift along a.", "route": "As the wall moves, the threefold oxygens pass through the cations' plane, into the next tetrahedron along c. A layer that is half switched shears towards the monoclinic phase, and isn't counted as a form of this wall.", "defect": "a vacancy of O, neutral", "site": "at (0.25, 0.75, 0.25) of the non-polar parent's cell. The oxygen's site has 3 cation neighbours in A and 3 in B", "method": "Plane-wave PAW DFT at 0 K, with no applied field and no zero-point energy, in our DFT code, whose builds are named with the runs below. The main method is r²SCAN+rVV10, on whose forces the structures were relaxed. The periodic cell has 168 sites and two walls, and is 35 Å long. Its vectors are held at the clean cell's, midway through a step. The defect repeats every 7.3 Å along the wall, one to 54 Å², and every energy is for that area. One wall was put at 4 places, 5.1 Å apart. At each, the defect began on its own site, wherever the switching had carried that, and its diffusion wasn't searched. Deep in a domain the defect lies 12.6 Å or more from either wall. Each time DFT relaxed it, the learned potential PET-MAD then relaxed 11 shaken copies, and DFT tried the lowest other forms that it found, and those from the wall's other places, if any. PET-MAD also relaxed up to 22 starts each time with one nearby oxygen moved by about 1 Å. DFT tried up to three low forms from those, and any like forms from the other places, short of a hop, which lowered none of the structures. Switching carries the defect along, and a wall that leaves it behind wasn't calculated. A wall's stated distance leaves out any slide or lean of under a fifth of a step. At its lowest place, the host's moves and any empty site count from a clean cell whose wall lies only about there, which can shift them by 0.1 Å or more. A climbing elastic band joins each place to the next. It began on the clean wall's path, and on another too where PET-MAD found a lower one from other orders of the moving rows. The values in r²SCAN, PBEsol, LDA and HSE06 are single points on the main method's structures, stretched to each one's own lattice, which tend to agree better than separate relaxations would. Our DFT code's energies are on a shifted 2×2×1 k-mesh, at a cutoff of 540 eV (510 in HSE06). Its search for lower electronic states was on for each of those points. They began as closed shells, and all of the main method's were also tested with spin.", "numerical_checks": "For 55 cases in AlN, GaN and ZnO, a cell of 1.5 or 2 times the area, with longer columns, changed 54 bindings by 0.012 eV on average (7% of their mean size, and 0.15 eV at most, though some under 0.04 eV rose by half or more), and one by 0.22 eV, or 46% (GaN's N vacancy with a charge of +3, which took another form in the wider cell). But the barrier through the defect, less the clean wall's, fell in 46 of the 47 that have one, on average by about 100% of its mean size, and in nine enough to change its sign. For three defects in PbTiO₃, at 2.25 times the area, those two changes were 27% and 87%. For six at HfO₂'s Pbca wall, at twice the area, they were 7% and 104%, and for a charged vacancy the second changed sign. At another of HfO₂'s (010) walls three bindings fell by 8 to 38%, most for a charged vacancy that had held the wall partway through a step. So barriers, and such bindings, hold only for the cell that is named. Other walls of fluorites, and the niobates, hadn't been compared so. In 16 cases VASP's bindings on the same structures differed by 4% on average. Three times as many shaken copies changed none of 15 defects in AlN, HfO₂ and PbTiO₃ by over 1 meV, but shakes can miss a lower form altogether. Only fluorites can have had such starts, and the method says if they did. ", "series": ["The 180° wall on (010), with the tetragonal pattern reversed and the polar layers in register, which is locally Pbca, moving so that the threefold oxygens pass through the cations' plane, into the next tetrahedron along c, in ZrO₂, on its own relaxed lattice, with a defect at (0.25, 0.75, 0.25) of the non-polar parent's cell, in a supercell of 168 sites, changing the defect", "The 180° wall on (010), with the tetragonal pattern reversed and the polar layers in register, which is locally Pbca, moving so that the threefold oxygens pass through the cations' plane, into the next tetrahedron along c, with a vacancy of O, neutral, at (0.25, 0.75, 0.25) of the non-polar parent's cell, in a supercell of 168 sites, changing the crystal"], "lab_check": "No measured wall energy, barrier or binding energy was found for HfO₂ or ZrO₂, so these values are unchecked. Of the first twelve 180° walls calculated in Hf₀.₅Zr₀.₅O₂, the main method's lowest is the one that is locally Pbca, which is the one that has been imaged (PMC8814215). That is a weak test, since earlier calculations agree. A preprint's line scans find more La at two of HfO₂'s walls than in the domains (arXiv:2603.15041), and our mark, set beforehand, was that La paired with a vacancy binds by over 0.05 eV at more than half of the walls. It does so at four of the six that were calculated, one of them by only 0.07 eV, and the other two give no binding, since the vacancy hops. That too is weak, as it tests only a sign, and our rule for telling a hop was settled after those runs.", "frame": "The wall lies in the xy plane, with the domain A above it and B below, and a step moves it upwards, so that B grows. From the non-polar parent, A's cations are shifted against its anions towards +x, and B's towards −x, and at a 90° wall both towards +z as well. A row is a line of atoms along x.", "meanings": "The binding energy is how far the lowest of the wall's places lies below the defect deep in the domain that it prefers. It's about zero or negative for a defect that repels the wall. It's counted from the named site, and another may be far lower even in a domain. The highest climb is the largest rise from any place to a later one as the wall passes, where steps beyond those calculated are taken to have the clean barrier.", "binding_energy_eV": {"r²SCAN+rVV10": 0.015, "r²SCAN": 0.015, "PBEsol": 0.019, "LDA": 0.021, "HSE06": 0.012}, "energy_deep_in_B_less_that_deep_in_A_eV": {"r²SCAN+rVV10": 0.001, "r²SCAN": 0.001, "PBEsol": 0.0, "LDA": -0.001, "HSE06": 0.001}, "clean_wall's_barrier_eV": {"r²SCAN+rVV10": 0.656, "r²SCAN": 0.688, "PBEsol": 0.65, "LDA": 0.69, "HSE06": 0.768}, "barrier_of_the_step_through_the_defect_upwards_and_downwards_eV": {"r²SCAN+rVV10": [0.623, 0.561], "r²SCAN": [0.656, 0.598], "PBEsol": [0.623, 0.562], "LDA": [0.651, 0.585], "HSE06": [0.726, 0.675]}, "highest_climb_to_pass_the_defect_upwards_and_downwards_eV": {"r²SCAN+rVV10": [0.719, 0.703], "r²SCAN": [0.746, 0.731], "PBEsol": [0.707, 0.688], "LDA": [0.752, 0.732], "HSE06": [0.818, 0.805]}, "agreement": "The methods agree on the sign of the defect's binding energy to the wall, and span 43% of the largest value. The methods agree on the sign of the barrier of the step through the defect, as the mean of its two directions, less the clean wall's, and span 21% of the largest value. The methods agree on the sign of the highest climb to pass the defect, in the harder direction, less the clean wall's barrier, and span 21% of the largest value.", "as_the_wall_passes": {"states": ["defect deep in A", "wall 7.6 Å below the defect", "top of band 1", "wall 2.5 Å below the defect", "top of band 2", "wall 2.5 Å above the defect", "top of band 3", "wall 7.6 Å above the defect", "defect deep in B"], "energies_eV": {"r²SCAN+rVV10": [0.0, 0.0, 0.658, -0.015, 0.608, 0.047, 0.703, 0.002, 0.001], "r²SCAN": [0.0, 0.0, 0.69, -0.015, 0.642, 0.044, 0.731, 0.002, 0.001], "PBEsol": [0.0, 0.0, 0.656, -0.019, 0.604, 0.042, 0.688, 0.0, 0.0], "LDA": [0.0, -0.001, 0.696, -0.022, 0.629, 0.044, 0.731, 0.0, -0.001], "HSE06": [0.0, 0.0, 0.771, -0.012, 0.714, 0.039, 0.806, 0.002, 0.001]}}, "in_r²SCAN+rVV10": {"clean_wall_energy_mJ_per_m2": -23, "single_domain": {"lattice_Å": {"a": 5.271, "b": 5.06, "c": 5.083}, "change_of_polarisation_as_the_wall_passes_by_Berry_phases_µC_per_cm2": 132.8}, "deep_in_A": {"a vacancy of O": {"distances_of_the_nearest_counter_ions_from_the_empty_site_Å": [2.04, 2.17, 2.18, 3.24]}, "furthest_move_of_a_host_atom": "O, by 0.09 Å"}, "deep_in_B": {"a vacancy of O": {"distances_of_the_nearest_counter_ions_from_the_empty_site_Å": [2.04, 2.17, 2.18, 3.24]}, "furthest_move_of_a_host_atom": "O, by 0.08 Å"}, "at_the_lowest_of_the_wall's_places": {"a vacancy of O": {"distances_of_the_nearest_counter_ions_from_the_empty_site_Å": [2.05, 2.16, 2.21, 3.31]}, "furthest_move_of_a_host_atom": "O, by 0.09 Å"}}, "from_the_last_filled_level_to_the_first_empty_one_on_the_k-mesh_deep_in_A_deep_in_B_and_at_the_lowest_place_eV": {"r²SCAN+rVV10": [1.38, 1.38, 1.35], "HSE06": [1.95, 1.95, 1.92], "with_the_walls_and_no_defect": {"r²SCAN+rVV10": 4.53, "HSE06": 5.66}}, "structure_in_r²SCAN+rVV10": {"about": "The atoms within 3.9 Å of the defect at the lowest of the wall's places, in Å from it.", "atoms": ["Zr -0.656 0.847 -1.744", "Zr -0.673 -1.808 0.967", "Zr 1.912 0.503 0.976", "O 0.623 -0.730 2.258", "O 0.024 2.571 -0.739", "O -0.010 -2.597 -0.774", "O 0.620 1.902 1.939", "O 0.645 -0.569 -2.655", "O 2.555 -1.293 0.015", "O -2.550 -1.312 0.003", "O 2.543 1.328 -0.786", "O -2.552 1.343 -0.785", "O -1.923 -0.578 2.368", "Zr 1.883 -2.114 -1.717", "Zr -3.156 0.496 0.965", "O -1.892 -0.706 -2.682", "O -1.920 2.078 1.945", "Zr -0.648 0.839 3.300", "Zr -0.639 3.478 0.981", "O 0.620 1.942 -3.124"]}, "run_times": ["r²SCAN+rVV10 relaxation of the unit cell in our DFT code, with starts or steps proposed by the learned potential PET-MAD, and its Berry phases (12 atoms): 42 s on 8 vCPUs (AMD EPYC).", "r²SCAN+rVV10 relaxations and elastic bands of a clean wall in our DFT code, with starts or steps proposed by the learned potential PET-MAD and a rough term for long-range fields (84 atoms): 971 s on 16 vCPUs (AMD EPYC).", "r²SCAN+rVV10 single points in our DFT code, with a search for lower electronic states, 3 runs (84 to 168 atoms): 196 to 5,355 s each on 16 vCPUs (AMD EPYC, Intel Xeon).", "r²SCAN+rVV10 relaxations and elastic bands of the clean wall in the defect's cell, in our DFT code, with starts or steps proposed by the learned potential PET-MAD (168 atoms): 1,750 s on 16 vCPUs (AMD EPYC).", "r²SCAN+rVV10 relaxations of the defect with the wall at one place, in our DFT code, with starts or steps proposed by the learned potential PET-MAD, 6 runs (167 atoms): 129 to 956 s each on 16 vCPUs (AMD EPYC, Intel Xeon).", "r²SCAN+rVV10 relaxations in our DFT code, where the defect's forms at the wall's places differed, from each other's: 14 s on 16 vCPUs (Intel Xeon).", "a search by the learned potential PET-MAD for forms of the defect with one anion moved far, and r²SCAN+rVV10 relaxations in our DFT code of any low ones, 6 runs: 269 to 428 s each on 16 vCPUs (AMD EPYC, Intel Xeon).", "r²SCAN+rVV10 elastic bands of one step of the wall, in our DFT code, with starts or steps proposed by the learned potential PET-MAD, 3 runs (167 atoms): 1,237 to 1,480 s each on 16 vCPUs (Intel Xeon, Intel Xeon 6975P-C).", "r²SCAN relaxation of the unit cell in our DFT code, with starts or steps proposed by the learned potential PET-MAD, and its Berry phases (12 atoms): 49 s on 8 vCPUs (AMD EPYC).", "r²SCAN single points in our DFT code, with a search for lower electronic states, 2 runs (167 to 168 atoms): 416 to 1,592 s each on 16 vCPUs (AMD EPYC, AMD EPYC 9755).", "PBEsol relaxation of the unit cell in our DFT code, with starts or steps proposed by the learned potential PET-MAD, and its Berry phases (12 atoms): 51 s on 8 vCPUs (AMD EPYC).", "PBEsol single points in our DFT code, with a search for lower electronic states, 2 runs (167 to 168 atoms): 216 to 234 s each on 16 vCPUs (AMD EPYC, Intel Xeon).", "LDA relaxation of the unit cell in our DFT code, with starts or steps proposed by the learned potential PET-MAD, and its Berry phases (12 atoms): 42 s on 8 vCPUs (AMD EPYC).", "LDA single points in our DFT code, with a search for lower electronic states, 2 runs (167 to 168 atoms): 222 to 309 s each on 16 vCPUs (AMD EPYC, Intel Xeon 6975P-C).", "HSE06 relaxation of the unit cell in our DFT code, with starts or steps proposed by the learned potential PET-MAD (12 atoms): 51 s on 8 vCPUs (AMD EPYC).", "HSE06 single points in our DFT code, with a search for lower electronic states, 2 runs (167 to 168 atoms): 2,705 to 9,004 s each on 16 vCPUs (AMD EPYC, Intel Xeon 6975P-C)."]}